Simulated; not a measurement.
{"formula": "La9AlSn2", "space_group": "P4/mmm", "property": "surface energy and work function", "of": {"face": "(0 0 1)", "terminations": ["2 La, with LaSn at 2.54 Å, 2 La at 5.07 Å and LaAl at 7.54 Å beneath it as cut", "LaSn, with 2 La at 2.53 Å and LaAl at 5.00 Å beneath it as cut"]}, "method": {"name": "r²SCAN on a slab", "program": "dft", "known_error": "In our r²SCAN tests on four faces of Fe and Ni, work functions were 0.25 to 1.0 eV too low, and Fe's mean surface energy matched measurement; other magnets' are untested."}, "notes": ["The slab was started in the crystal's magnetic order, and no other was tried at the face.", "The surface stress is rough: in our test on one face of a metal, it went from 0.8 to 1.9 N/m with the mesh and the thickness.", "The cut breaks 15.8 La–La (3.58 Å) and 15.8 La–Sn (3.57 Å) bonds per nm², for the two new faces together.", "The slab's two sides differ, so its energy and stress are their means, and any pair of numbers is in the order of the terminations.", "The slab is bare and stoichiometric. A learned potential (PET-OMat) chose its cut and starting positions, from which r²SCAN relaxed it, with its middle held. A reconstruction may have been missed, and no other thickness was tried.", "The values leave out spin–orbit coupling."], "caution": "The crystal's structure or ground state is in some doubt; see the notes after the results.", "structure": {"cell": {"a": 5.032, "c": 15.082}, "sites": [["La", "1a", 0, 0, 0], ["La", "2e", 0, 0.5, 0.5], ["La", "2g", 0, 0, 0.3315], ["La", "4i", 0, 0.5, 0.1641], ["Al", "1c", 0.5, 0.5, 0], ["Sn", "2h", 0.5, 0.5, 0.332]], "relaxed_in": "r²SCAN", "starting_structure": "a calculated one from the Alexandria database", "slab": {"atoms": 12, "thickness_A": 15.1, "surface_cell": {"a": 5.03, "b": 5.03, "gamma": 90.0}}}, "values": {"mean_surface_energy_J_per_m2": 0.79, "work_function_eV": [3.34, 2.61], "mean_tensile_surface_stress_averaged_over_directions_N_per_m": 1.4, "outer_atoms_move_out_from_slab_middle_A": [{"La": -0.07}, {"La": 0.43, "Sn": -0.08}]}, "ground_state": {"method": "r²SCAN", "program": "dft", "energy_above_hull_meV_per_atom": 13, "magnetic_order": "ferromagnetic", "kind_of_order_is_decided_in_this_method": false}, "notes_on_the_results": {"notes": ["Another cut of this face gives 0.77 J/m², as the mean of its two sides.", "The remaining notes are on the crystal's structure and ground state.", "The magnetic order is undecided, since the lowest states are too close to rank with confidence. DFT often gives a metal weak moments that the real one lacks, so this one's may not be real."]}, "run_times": {"this_property": ["The learned potential PET-OMat, first guess at the structure, which DFT may not use (12 atoms): 7 s on 4 vCPUs (AMD EPYC).", "The learned potential PET-OMat, screening and relaxations of candidate slabs, 3 runs (at most 96 atoms): from 35 s (1 face) to 2.5 min (13 faces) on 16 vCPUs (Intel Xeon), summing to 4.2 min.", "r²SCAN relaxation in a fixed cell, 4 runs (spin-polarised, cell with vacuum): from 1.8 min (12 atoms, 64 k-points, 5 steps) to 20 min (36 atoms, 24 k-points, 6 steps) on 16 vCPUs, summing to 31 min.", "r²SCAN relaxation in a fixed cell, 2 runs (72 atoms, 12 k-points, spin-polarised, cell with vacuum): 19 min (12 steps) and 68 min (9 steps) on 32 vCPUs.", "r²SCAN single point, 10 runs (spin-polarised): from 44 s (12 atoms, 605 k-points) to 17 min (36 atoms, 44 k-points, cell with vacuum) on 16 vCPUs, summing to 72 min.", "r²SCAN single point (72 atoms, 24 k-points, spin-polarised, cell with vacuum): 35 min on 32 vCPUs (Intel Xeon).", "Together these used 94 vCPU-hours.", "These runs were for 6 cuts of its faces together."]}}